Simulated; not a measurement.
{"formula": "Ba2AmZrO6", "space_group": "P4/mmm", "property": "refractive index and optical absorption", "method": {"name": "r²SCAN by independent particles, moved to HSE06's gap, without excitons, local fields, phonons or spin–orbit coupling", "program": "dft", "known_error": "We have no test on magnets, and in our tests on 54 other crystals with direct gaps over 1.2 eV, it missed the refractive index measured below the gap by 3% on average."}, "notes": ["Spin–orbit coupling, which is left out, splits a partly filled f shell, and may change the gap and this spectrum markedly.", "The onsets share the error of HSE06's gap. We have no test on such magnets, and in our tests on four magnetic dioxides of actinides HSE06 missed the measured gap by 0.3 eV on average.", "The remaining notes are on the crystal's structure and ground state.", "Nearly all the compounds of Am from which the hull is built are copies of like elements' compounds, so a missing competing phase is likelier than usual.", "A partly filled 5f shell has several states in r²SCAN, and a calculation can end in one that is up to 0.1 eV per atom above the lowest, with another gap and another ranking of the magnetic orders. In our tests against measurement, r²SCAN bound trivalent americium too weakly, by about 0.8 eV for each Am atom, and tetravalent by 0.4. So it can make americium divalent where it really isn't.", "r²SCAN puts the filled 5f levels of americium too high and the empty ones too low, so the real gap may be much wider than r²SCAN's, as it was by 1.5 to 2 eV in our tests of three dioxides.", "r²SCAN can choose the wrong magnetic order, or give one to a crystal that really has none."], "caution": "Some of these results are doubtful; see the notes after them.", "values": {"refractive_index_at_long_wavelengths": 2.05, "electronic_permittivity": 4.18, "refractive_index_at_589_nm": 2.09, "refractive_index_at_589_nm_by_polarisation": {"across c": 2.09, "along c": 2.11}, "birefringence_at_long_wavelengths": 0.071, "birefringence_at_589_nm": 0.082, "abbe_number": null, "onset_of_direct_absorption_at_1_per_μm_eV": 3.34, "onset_above_band_gap_eV": 0.83, "onset_of_direct_absorption_at_10_per_μm_eV": 4.53, "direct_absorption_at_589_nm_per_μm": 0, "efficiency_of_an_ideal_solar_cell_0.5_μm_thick_by_direct_absorption_percent": 1.9}, "structure": {"cell": {"a": 6.107, "c": 4.27}, "sites": [["Ba", "2e", 0, 0.5, 0.5], ["Am", "1a", 0, 0, 0], ["Zr", "1c", 0.5, 0.5, 0], ["O", "1b", 0, 0, 0.5], ["O", "1d", 0.5, 0.5, 0.5], ["O", "4j", 0.2575, 0.2575, 0]], "relaxed_in": "r²SCAN", "starting_structure": "a calculated one, made by putting other elements into a structure from the Materials Project or the Crystallography Open Database, with its cell estimated from like compounds, by learned potentials and a fit to DFT's volumes"}, "ground_state": {"method": "r²SCAN", "program": "dft", "energy_above_hull_meV_per_atom": 37, "magnetic_order": "antiferromagnetic"}, "notes_on_the_results": {"notes": ["Every transition is moved up by 1.74 eV, which makes the least direct gap 2.62 eV, as in HSE06. The band gap in HSE06 is 2.51 eV, and without phonons nothing is absorbed between the two.", "The transition across r²SCAN's least direct gap is forbidden or nearly so: its Kane energy 2|p|²/m is under 0.01 eV. No transition at that point up to 3.0 eV higher has a mean Kane energy of 1 eV.", "Direct absorption that is under 1 per μm, but can still matter in a thick piece, begins at the least direct gap of 2.62 eV.", "Some polarisation reaches 1 per μm at 3.31 eV, and each has done so by 3.66 eV. But they don't all reach it at once until 4.47 eV. By axis, it is first reached at 3.33 eV across c and 3.40 eV along c.", "Up to 10 eV, the mean ε₂, smoothed by 0.1 eV, has peaks of 0.28 at 3.5 eV, 1.1 at 4.7 eV, 4.8 at 8.0 eV and 5.4 at 8.9 eV.", "The mean index rises by 0.0391 from 656 to 486 nm, for an Abbe number of 28.0, which doesn't count, since the crystal absorbs at or near those wavelengths.", "Sunlight (AM1.5G) offers 6.1 mA/cm² above the band gap of 2.51 eV, of which a film 500 nm thick on a mirror, with no reflection at its front, absorbs 1.0 by direct transitions. With only the radiative loss of a perfect absorber with that gap, a film's efficiency would be 1.9%. That is as uncertain as the absorption near the edge.", "The shift exceeds the gap that it corrects, so the strength of the absorption near the edge is uncertain. Where that absorption is strong, the index is uncertain too, even at long wavelengths. In a magnet one shift for all transitions is crude, and those within an ion's own shell, which colour many such crystals, are missing. Its magnetic order, with its orbitals, has less symmetry than the given structure, and so adds to any difference between polarisations. Domains, or warmth, would average that part out. With Am, spin–orbit coupling could lower the edge by anything from almost nothing to about 1.2 eV, and no value from this spectrum is corrected for that. If p, d or f levels of Am form a band edge, spin–orbit coupling mixes them, which can brighten a weak or forbidden transition, though not one that parity forbids, and can shrink the spread between polarisations. r²SCAN misplaces the f levels of Am, so the transitions from or to them are unreliable.", "The order of its spins splits polarisations that the given structure makes alike, so the spread of the onsets is unsure, and the birefringence may owe something to that order.", "The remaining notes are on the crystal's structure and ground state.", "Another structure of this formula, one built by analogy with a form of Ba₂CeZrO₆, in space group Pn-3, lies 7 meV per atom below the crystal.", "The ground state's moments on americium are the spins alone, without the orbital moments that spin–orbit coupling brings. The real moments on americium, and their order, may be quite different, or they may vanish.", "A distortion to a lower symmetry strains the crystal by up to 1.2% and shifts atoms by up to 0.03 Å, which is averaged out in the structure that is given."]}, "run_times": {"this_property": ["HSE06 single point with band energies, 2 runs (20 atoms, 32 k-points, bands at 1 k-point, spin-polarised): 4.1 to 4.3 min each on 16 vCPUs (Intel Xeon).", "PBEsol+U single point, 4 runs (20 atoms, 8 k-points, spin-polarised): 17 to 28 s each on 4 vCPUs (Intel Xeon), summing to 91 s.", "PBEsol+U search for the lowest filling of the orbitals (20 atoms, 8 k-points, spin-polarised, light settings): 71 s on 4 vCPUs (Intel Xeon).", "r²SCAN single point with independent-particle optics, 2 runs (20 atoms, 108 k-points, spin-polarised): 33 s (1 k-point for the optics, 81 empty bands) and 13 min (120 empty bands, k·p interpolation between the k-points) on 16 vCPUs (Intel Xeon).", "Together these used 6.1 vCPU-hours."]}}